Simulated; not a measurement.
{"formula": "Ba2MnTeO6", "space_group": "Fm-3m", "property": "magnetic ground state among collinear orders", "method": {"name": "r²SCAN+U (U = 1.7 eV on Mn)", "program": "dft", "known_error": "On oxides and halides with a U in our tests, it told rightly whether a magnet has a net moment or is an antiferromagnet in 158 of 184, missed measured ordered moments by 0.3 μB on average, and gave an order to 10 of 11 that really have none."}, "notes": ["The moments are spins alone, and a site's is that within a sphere whose radius is about 0.4 of its atom's shortest bond.", "The values with spin–orbit coupling rest on a further run, with no atom moved and the spins started along c. All the others leave it out.", "In our tests on oxides of divalent Mn or Ni, the gap in r²SCAN with a U was mostly too narrow, by up to 1.8 eV."], "caution": "Some of these results are doubtful; see the notes after them.", "structure": {"cell": {"a": 8.232}, "sites": [["Ba", "8c", 0.25, 0.25, 0.25], ["Mn", "4a", 0, 0, 0], ["Te", "4b", 0.5, 0.5, 0.5], ["O", "24e", 0.264, 0, 0]], "relaxed_in": "r²SCAN+U (U = 1.7 eV on Mn)", "starting_structure": "a measured one from the Crystallography Open Database"}, "values": {"magnetic_order": "antiferromagnetic", "kind_of_order_is_decided_in_this_method": true, "net_moment_μB_per_formula_unit": 0.0, "site_moments_μB": {"Mn": [4.22, -4.22]}, "with_spin_orbit": {"sizes_of_spin_moments_μB": {"Mn": 4.22}}, "without_it_on_the_same_k_points": {"sizes_of_spin_moments_μB": {"Mn": 4.22}}, "list_of_orders": [{"order": "the ground state's order (spins opposed in 2/3 of the Mn–Mn pairs at 5.82 Å)", "energy_meV_per_magnetic_atom": -30}, {"order": "spins opposed in half of the Mn–Mn pairs at 5.82 Å", "energy_meV_per_magnetic_atom": -22}, {"order": "parallel spins", "energy_meV_per_magnetic_atom": 0}]}, "measured": ["The measured magnetic order is antiferromagnetic, in a type I pattern, by neutron scattering, at low temperature (quoted by Pughe et al., Inorganic Chemistry, 2022).", "A real order can be non-collinear, or repeat over a longer distance than any of the few arrangements that are calculated."], "ground_state": {"method": "r²SCAN+U", "program": "dft", "energy_above_hull_meV_per_atom": 0}, "notes_on_the_results": {"notes": ["By their coarse meshes of k-points, the list's energies can be several meV off.", "Spins are opposed in 2/3 of the Mn–Mn pairs at 5.82 Å and in none at 8.23 Å. The spins form alternating (100) layers, 4.1 Å apart.", "This is the lowest state found from three collinear starts. The list's distances and energies, per Mn, are from rougher runs with fewer k-points, on the structure relaxed from parallel spins. With the two compared states relaxed and with the full k-points, this state lies 31 meV per Mn below parallel spins."]}}